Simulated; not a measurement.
{"material": "amorphous SiO₂/largely crystalline HfO₂ with an oxide layer of 75% Ta and 25% Mo", "family": "dipole layers between amorphous silica and largely crystalline hafnia", "design": {"dopant": "Mo", "codopant": "Ta", "share": 75}, "added_cations_1e14_per_cm2": {"Mo": 1.81, "Ta": 5.44}, "method": "Learned potentials made this structure. NEP89 quenched the two films, and PET-MAD relaxed them, and then, with every mass set to 25 u, melted the middle of the stack at 5000 K, held it at 3200 K for 4.5 ps, cooled it to 1400 K in 9 ps and then to 100 K, and relaxed it. r²SCAN at 500 eV (PAW, Γ point, dipole correction) then relaxed it for up to 12 steps, towards 0.12 eV/Å. Atoms tagged 0 stayed where the potentials put them, and those tagged 2 moved as one body. The undoped stacks' and crystalline oxides' values were calculated beforehand in the DFT code, with the same PAW files. A threshold shift is the vacuum step of a blank, which is the same stack with a layer of HfO₂, less this stack's.", "check_against_measurements": "This method missed its check: for six elements, differences between mean shifts were 0.32 V off, where 0.25 was allowed and predicting no change gives 0.44. That supports a large change's direction, and not its size. The other quantities are unchecked. No measured shift was compared for Mo.", "limits": "There is no silicon channel, gate metal or fixed charge, and the layer was put at the interface by hand. The potentials have no explicit long-range electrostatics. PET-MAD's energies favour large dipoles more than r²SCAN's do, so it probably exaggerates differences between layers. The slab's free faces can set its gap. The melt's height is fixed by an assumed volume for each oxide, which the added thickness mostly repeats.", "note": "This is one small glass. Its step scatters from glass to glass by 0.6 to 1.2 V, depending on the layer, so only the mean of many is a prediction. A state's shares are as the DFT code divides it among the atoms, and another division would give other shares.", "zero_of_the_shifts": "The blank only adds HfO₂ to HfO₂, which should shift nothing, yet its vacuum step lies 0.26 ± 0.05 V from that of the stack with no layer, for an unknown cause. So the zero of these shifts is unsure by about that much, and those from the blank were mostly more negative than the measured ones.", "threshold_shift_of_all_cells_V": {"mean": -0.332, "standard_error": 0.071, "cells": 123, "mean_from_the_stack_with_no_layer": -0.061}, "r2SCAN": {"vacuum_step_hafnia_less_silica_eV": -0.678, "slab_gap_eV": 2.019, "highest_filled_state_shares": {"O": 0.95, "Si": 0.0, "Hf": 0.05, "Mo": 0.0, "Ta": 0.0}, "lowest_empty_state_shares": {"O": 0.42, "Si": 0.01, "Hf": 0.0, "Mo": 0.55, "Ta": 0.01}, "threshold_shift_V": -0.866, "largest_force_left_eV_per_angstrom": 0.102, "dopants": {"Mo": {"effective_coordination_number": 4.65, "oxygen_bond_angstrom": 1.827, "share_of_its_oxygens_on_Si": 0.56, "share_of_its_oxygens_on_Hf": 0.11}, "Ta": {"effective_coordination_number": 4.79, "oxygen_bond_angstrom": 1.917, "share_of_its_oxygens_on_Si": 0.2, "share_of_its_oxygens_on_Hf": 0.68}}, "Si_O_Si_bridges": 42, "oxygens_on_one_Si": 12, "O_O_bonds": 0}, "structure_from_the_learned_potentials": {"cell_angstrom": [10.5, 10.5, 30.0], "elements": "O Si Si Si O O O Si O O O O O O O Si O O Si Si O O Si O O Si O O Si O Si O Si O Si O O O Si O O O O O Si Si O O O Si O O O O Si O O Si O O O O O Si O Si O Si Si Si O O O O O Hf O Hf O O Hf Hf Hf Hf Hf O O O Hf O O O O Hf O Hf O O O O O O O O O O O O O Hf O Hf Hf O Hf Hf O O O O Hf Hf O O O Hf O O Hf O Hf Hf Hf O O O Hf O O O O Hf O O O O O O Mo O O O O O O Ta O Ta O O O O Ta O O Ta Ta O Ta O O Mo O", "tags": "11101010011010101100010010001110100001111110111101101010100001010011101011112111111121212122222122121222122212212221111121112221112222112212212111111111111111111111111111111", "positions_angstrom": [[10.078, 7.322, 10.953], [5.758, 9.122, 10.183], [2.939, 8.752, 10.824], [6.634, 8.382, 7.456], [3.752, 1.299, 16.663], [3.826, 2.789, 8.771], [6.169, 10.439, 10.987], [9.465, 2.589, 8.224], [0.504, 2.255, 7.76], [8.026, 6.65, 12.323], [8.113, 5.388, 14.535], [0.215, 10.23, 7.718], [4.558, 8.073, 13.753], [9.564, 5.928, 6.037], [4.164, 9.207, 9.84], [0.152, 10.073, 6.082], [1.489, 3.399, 10.601], [6.154, 1.634, 12.856], [8.408, 1.641, 5.788], [4.251, 2.934, 7.232], [5.741, 6.997, 7.458], [2.668, 9.88, 11.99], [5.97, 5.375, 7.379], [7.142, 5.053, 6.316], [7.118, 4.029, 12.558], [5.689, 0.572, 6.05], [8.088, 7.968, 6.913], [10.138, 7.206, 8.347], [0.347, 2.245, 10.714], [1.3, 8.689, 16.598], [5.877, 3.052, 12.191], [8.391, 1.663, 7.422], [4.997, 3.882, 9.54], [6.766, 9.087, 8.899], [2.854, 0.858, 6.095], [1.548, 0.157, 5.423], [4.211, 0.313, 5.38], [1.082, 0.963, 9.971], [0.568, 7.22, 9.689], [7.733, 0.244, 20.692], [5.791, 2.967, 10.582], [8.427, 0.548, 12.114], [3.875, 4.874, 10.183], [4.683, 4.481, 6.932], [9.621, 6.916, 12.425], [4.885, 7.29, 12.37], [5.906, 7.901, 11.257], [9.487, 2.499, 9.843], [3.076, 2.492, 6.17], [6.866, 0.269, 12.384], [1.446, 5.86, 9.834], [6.43, 4.784, 8.815], [1.647, 8.442, 9.891], [9.149, 4.119, 7.828], [7.196, 5.534, 13.133], [2.651, 0.53, 7.705], [3.439, 7.372, 11.588], [9.586, 7.378, 6.814], [9.504, 0.503, 5.389], [8.792, 3.213, 5.389], [6.974, 1.133, 5.199], [10.213, 5.47, 12.936], [6.045, 9.573, 6.544], [2.845, 0.169, 13.408], [5.433, 1.809, 7.086], [8.686, 4.574, 6.334], [10.362, 2.141, 12.269], [9.311, 1.32, 13.227], [2.305, 4.802, 10.682], [1.196, 0.878, 8.339], [6.786, 9.686, 13.58], [10.424, 8.464, 5.917], [3.778, 2.858, 18.877], [4.31, 5.225, 20.646], [0.895, 0.886, 16.727], [0.034, 9.16, 15.042], [10.207, 1.286, 22.986], [5.03, 0.155, 18.111], [4.928, 7.892, 21.115], [6.266, 1.615, 18.474], [3.881, 3.234, 16.99], [10.359, 3.697, 20.487], [10.33, 7.516, 20.25], [7.685, 5.822, 19.689], [6.707, 5.065, 24.374], [1.544, 7.777, 21.179], [4.958, 9.017, 24.739], [3.174, 7.883, 19.139], [4.958, 7.649, 23.269], [4.994, 2.444, 21.182], [3.202, 3.814, 22.789], [6.707, 6.533, 22.98], [10.21, 3.814, 22.792], [10.206, 5.063, 24.377], [3.205, 1.285, 22.983], [1.354, 5.313, 18.015], [4.954, 3.768, 24.739], [1.459, 9.014, 24.74], [6.05, 6.793, 18.817], [10.206, 6.533, 22.984], [8.41, 6.615, 17.987], [1.459, 3.767, 24.751], [1.456, 0.956, 24.801], [8.457, 0.96, 24.8], [8.798, 2.446, 21.118], [8.453, 6.212, 24.798], [6.714, 3.812, 22.791], [4.958, 0.958, 24.793], [7.146, 3.993, 19.628], [4.957, 2.399, 23.268], [6.714, 9.062, 22.786], [3.261, 3.504, 20.657], [1.456, 7.648, 23.266], [1.456, 6.21, 24.798], [8.457, 7.65, 23.266], [3.018, 9.283, 20.623], [1.714, 3.419, 17.043], [1.447, 2.647, 21.221], [8.657, 1.785, 17.176], [0.257, 5.999, 15.839], [10.207, 10.31, 24.372], [10.082, 0.416, 20.726], [10.173, 4.127, 18.401], [3.492, 5.404, 17.825], [3.208, 6.534, 22.984], [6.709, 10.314, 24.37], [10.209, 9.063, 22.785], [1.475, 10.475, 20.974], [6.79, 2.144, 20.314], [4.918, 10.256, 20.121], [1.456, 2.401, 23.275], [8.459, 2.403, 23.273], [3.206, 10.31, 24.37], [8.462, 3.768, 24.75], [9.71, 3.541, 15.833], [2.464, 1.777, 13.242], [3.206, 5.062, 24.375], [6.71, 1.284, 22.981], [5.924, 3.169, 16.193], [4.958, 6.21, 24.801], [8.46, 9.017, 24.742], [6.603, 9.096, 20.63], [3.206, 9.062, 22.784], [1.7, 4.753, 19.885], [2.402, 4.995, 12.322], [4.341, 0.168, 13.996], [3.456, 4.078, 15.03], [8.253, 2.062, 14.298], [9.969, 4.92, 14.757], [4.422, 3.483, 12.722], [9.823, 9.326, 19.663], [1.031, 3.854, 14.194], [6.374, 0.28, 16.057], [5.634, 5.991, 13.002], [0.525, 6.965, 18.558], [5.392, 9.319, 14.875], [2.902, 10.306, 18.592], [7.262, 1.916, 15.946], [10.086, 0.343, 14.2], [10.474, 1.784, 19.234], [9.505, 5.544, 20.537], [6.459, 7.879, 15.834], [7.631, 8.141, 17.23], [6.693, 9.284, 18.437], [4.237, 9.326, 16.49], [4.286, 6.44, 19.273], [0.003, 2.41, 17.424], [10.066, 7.97, 13.559], [2.393, 10.154, 16.797], [8.076, 7.608, 20.882], [8.988, 9.003, 16.346], [2.713, 3.602, 13.531], [2.003, 9.983, 14.608]]}, "structure_after_r2SCAN": {"cell_angstrom": [10.5, 10.5, 30.0], "elements": "O Si Si Si O O O Si O O O O O O O Si O O Si Si O O Si O O Si O O Si O Si O Si O Si O O O Si O O O O O Si Si O O O Si O O O O Si O O Si O O O O O Si O Si O Si Si Si O O O O O Hf O Hf O O Hf Hf Hf Hf Hf O O O Hf O O O O Hf O Hf O O O O O O O O O O O O O Hf O Hf Hf O Hf Hf O O O O Hf Hf O O O Hf O O Hf O Hf Hf Hf O O O Hf O O O O Hf O O O O O O Mo O O O O O O Ta O Ta O O O O Ta O O Ta Ta O Ta O O Mo O", "tags": "11101010011010101100010010001110100001111110111101101010100001010011101011112111111121212122222122121222122212212221111121112221112222112212212111111111111111111111111111111", "positions_angstrom": [[10.167, 7.375, 10.932], [5.793, 9.15, 10.188], [2.989, 8.764, 10.78], [6.634, 8.382, 7.456], [3.937, 1.328, 16.483], [3.826, 2.789, 8.771], [6.239, 10.466, 10.966], [9.465, 2.589, 8.224], [0.504, 2.255, 7.76], [8.114, 6.686, 12.287], [8.213, 5.395, 14.476], [0.215, 10.23, 7.718], [4.62, 8.056, 13.723], [9.564, 5.928, 6.037], [4.213, 9.239, 9.81], [0.152, 10.073, 6.082], [1.527, 3.421, 10.566], [6.301, 1.67, 12.818], [8.408, 1.641, 5.788], [4.251, 2.934, 7.232], [5.741, 6.997, 7.458], [2.722, 9.906, 11.92], [5.97, 5.375, 7.379], [7.142, 5.053, 6.316], [7.225, 4.062, 12.464], [5.689, 0.572, 6.05], [8.088, 7.968, 6.913], [10.138, 7.206, 8.347], [0.376, 2.275, 10.707], [1.476, 8.718, 16.533], [5.986, 3.064, 12.131], [8.391, 1.663, 7.422], [5.031, 3.871, 9.525], [6.766, 9.087, 8.899], [2.854, 0.858, 6.095], [1.548, 0.157, 5.423], [4.211, 0.313, 5.38], [1.091, 0.977, 9.966], [0.622, 7.243, 9.651], [8.059, 0.304, 20.449], [5.856, 2.942, 10.524], [8.543, 0.571, 12.071], [3.916, 4.891, 10.124], [4.683, 4.481, 6.932], [9.714, 6.927, 12.392], [4.934, 7.286, 12.336], [5.951, 7.916, 11.234], [9.506, 2.521, 9.842], [3.076, 2.492, 6.17], [6.983, 0.297, 12.338], [1.492, 5.877, 9.78], [6.43, 4.784, 8.815], [1.715, 8.455, 9.817], [9.149, 4.119, 7.828], [7.286, 5.553, 13.082], [2.651, 0.53, 7.705], [3.49, 7.389, 11.547], [9.586, 7.378, 6.814], [9.504, 0.503, 5.389], [8.792, 3.213, 5.389], [6.974, 1.133, 5.199], [10.298, 5.457, 12.839], [6.045, 9.573, 6.544], [2.975, 0.192, 13.329], [5.433, 1.809, 7.086], [8.686, 4.574, 6.334], [10.417, 2.2, 12.265], [9.406, 1.32, 13.222], [2.348, 4.82, 10.635], [1.196, 0.878, 8.339], [6.923, 9.668, 13.491], [10.424, 8.464, 5.917], [4.083, 2.774, 18.702], [4.65, 5.253, 20.412], [1.108, 0.916, 16.578], [0.204, 9.16, 14.986], [10.566, 1.344, 22.792], [5.237, 0.225, 17.958], [5.278, 7.901, 20.871], [6.598, 1.643, 18.208], [4.088, 3.262, 16.831], [10.705, 3.742, 20.332], [10.656, 7.554, 20.107], [8.033, 5.834, 19.468], [7.066, 5.122, 24.18], [1.897, 7.816, 20.99], [5.318, 9.074, 24.545], [3.516, 7.958, 18.923], [5.318, 7.706, 23.075], [5.368, 2.518, 20.979], [3.562, 3.872, 22.595], [7.066, 6.59, 22.786], [10.57, 3.872, 22.598], [10.566, 5.121, 24.183], [3.564, 1.343, 22.789], [1.63, 5.355, 17.84], [5.313, 3.825, 24.545], [1.819, 9.071, 24.546], [6.384, 6.778, 18.517], [10.565, 6.591, 22.79], [8.728, 6.612, 17.758], [1.818, 3.824, 24.557], [1.815, 1.014, 24.607], [8.816, 1.018, 24.606], [9.122, 2.5, 20.94], [8.813, 6.269, 24.604], [7.073, 3.87, 22.597], [5.317, 1.016, 24.599], [7.495, 4.006, 19.387], [5.317, 2.456, 23.074], [7.074, 9.12, 22.592], [3.608, 3.54, 20.46], [1.816, 7.706, 23.072], [1.815, 6.268, 24.604], [8.817, 7.708, 23.072], [3.338, 9.328, 20.438], [1.959, 3.457, 16.883], [1.802, 2.686, 21.04], [8.932, 1.81, 17.135], [0.41, 6.027, 15.731], [10.566, 10.368, 24.178], [10.455, 0.458, 20.581], [10.446, 4.179, 18.257], [3.765, 5.438, 17.676], [3.568, 6.592, 22.79], [7.069, 10.371, 24.176], [10.568, 9.12, 22.591], [1.834, 10.53, 20.857], [7.139, 2.183, 20.095], [5.23, 10.339, 19.972], [1.816, 2.459, 23.081], [8.818, 2.46, 23.079], [3.565, 10.367, 24.176], [8.821, 3.826, 24.556], [9.881, 3.55, 15.724], [2.576, 1.788, 13.185], [3.565, 5.12, 24.181], [7.07, 1.342, 22.787], [6.106, 3.228, 16.089], [5.318, 6.268, 24.607], [8.82, 9.074, 24.548], [6.937, 9.166, 20.444], [3.566, 9.119, 22.59], [2.015, 4.773, 19.699], [2.496, 5.032, 12.257], [4.492, 0.155, 13.857], [3.598, 4.163, 14.912], [8.365, 1.992, 14.342], [10.082, 4.949, 14.675], [4.526, 3.494, 12.627], [10.195, 9.373, 19.532], [1.147, 3.878, 14.11], [6.523, 0.268, 15.962], [5.718, 5.995, 12.948], [0.849, 7.005, 18.427], [5.534, 9.314, 14.775], [3.137, 10.386, 18.482], [7.407, 1.913, 16.035], [10.25, 0.318, 14.106], [10.836, 1.831, 19.1], [9.816, 5.586, 20.367], [6.61, 7.856, 15.67], [7.778, 8.089, 17.084], [6.907, 9.294, 18.279], [4.423, 9.348, 16.411], [4.625, 6.514, 19.081], [0.248, 2.448, 17.296], [10.197, 7.944, 13.536], [2.585, 10.177, 16.697], [8.386, 7.657, 20.647], [9.119, 9.015, 16.224], [2.819, 3.624, 13.457], [2.168, 9.976, 14.533]]}, "run_times": ["melt and quench of 2 cells with the learned potential PET-MAD, 64 runs (173 atoms): 2,261 to 5,002 s each on 4 vCPUs (AMD EPYC, Intel Xeon).", "r²SCAN relaxation, 128 runs (173 atoms): 143 to 1,154 s each on 16 vCPUs (AMD EPYC, Intel Xeon).", "HSE06 single point, 4 runs (173 atoms): 465 to 1,065 s each on 16 vCPUs (AMD EPYC, Intel Xeon)."]}